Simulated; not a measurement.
{"material": "rutile TiO₂ with 1 Y for Ti and 1 Cl for O in 8 formula units, in the lowest arrangement found, stress-free", "wanted": "its permittivity, soft modes and gap, as a capacitor's dielectric", "series": ["rutile TiO₂ with 1 M for Ti and 1 Cl for O in 8 formula units, in the lowest arrangement found, stress-free: M changes", "rutile TiO₂ with 1 Y for Ti in 8 formula units, made neutral, in the lowest arrangement found, stress-free: what makes it neutral changes", "rutile TiO₂ with n times 1 Y for Ti and 1 Cl for O, in the lowest arrangement found, stress-free: the share changes"], "method": "Plane-wave PAW DFT in VASP 6.6.1 (a patched build, r10), at 0 K and without spin, in a neutral periodic cell, Ti₇YO₁₅Cl. It has a cutoff of 600 eV, mostly the GW potentials, a correction for Pulay stress, and 16 k-points, moved a quarter of a step off Γ. The learned potential PET-MAD relaxed all 5 distinct arrangements of the added and missing atoms. It then searched for distortions from 184 shaken starts, and PBEsol relaxed its lowest 2 minima and went on from the lowest. The arrangements had two searches, of which the second and longer favoured symmetric ones, and replaced the first only if PBEsol put it 3 meV per formula unit lower. Each functional relaxed the atoms and the lattice itself, and went on downhill wherever a vibration at Γ was unstable, alone or with a strain, whose stiffness was taken from the learned potential. So only distortions with this cell's period were tried. Force constants are by central differences: along all 69 directions in PBEsol, and along the soft and polar ones (9 in r²SCAN+rVV10 and 10 in the LDA) in the others, with PBEsol's between the rest. Optical permittivities and Born charges are by perturbation theory, which VASP doesn't have for meta-GGAs. So each permittivity that is labelled r²SCAN+rVV10 has that functional's structure and forces, but PBEsol's optical part and Born charges on that structure. For fields of 1 MV/cm, the atoms are relaxed at fixed strain under the field's forces on their zero-field Born charges, with the symmetry that the field leaves. Gaps are on a finer mesh through Γ. A hybrid's is for the r²SCAN+rVV10 structure, as PBEsol's gap there plus the hybrid's change from it on a coarse mesh. The dielectric-dependent hybrid is PBE0 with its share of exact exchange set to 1 over PBEsol's mean optical permittivity there.", "definitions": "Permittivities are relative and at fixed strain, for one domain with classical ions at 0 K, and have no part from moving walls, hopping defects or carriers. a, b and c are the conventional axes of the ideal rutile structure, as this cell deforms them. Where it shears them, values along a, b and c are along the three perpendicular directions that lie nearest to them. A mean is a third of the trace. A numerical range is for every force constant being 0.1 eV/Å² stiffer or softer, and a permittivity is given as over a value where a direction that carries a dipole is too flat to resolve. The permittivity between two fields is the change in electric displacement over the change in field, each applied to the relaxed cell. An axis's soft mode is the lowest transverse vibration that gives at least a tenth of the ions' permittivity along it, or else the one that gives most. Where several give about a tenth, a slight change in the forces can change which that is. A negative frequency is an imaginary one. A polar distortion is one that allows a polarisation which the ions on their ideal sites wouldn't, and may be only a dopant's off-centring. Shifts are from the nearest ideal sites, less the anions' mean shift. Their polarisation has no part from the electrons, and includes that of the atoms that move around a dopant or vacancy, which isn't ferroelectricity. Space groups hold within 0.012 Å, and coordinations are Hoppe's effective ones. A cell's framework is the bonds of the cations on Ti's sites, up to 1.3 times each one's mean length. The cell counts as its phase while it keeps most of the ideal framework's bonds, gains few others, and keeps roughly its shape, so it may be tilted, distorted, or rebuilt around a dopant.", "known_errors": ["Against measurements, where the first method is judged by marks that were set beforehand. In these checks alone, a cell with any polar distortion counts as having a 1/ε of 0, since none of the measured crystals is ferroelectric.", "1/ε of rutile, anatase, SnO₂ and GeO₂ at room temperature, in r²SCAN+rVV10, PBEsol and the LDA: 7 values are off by a mean 27%, 31% and 21%, or with signs −23%, −31% and −19% (mark 20%). That misses.", "1/ε of rutile, titanates and BaZrO₃ under 50 K, in r²SCAN+rVV10, PBEsol and the LDA: 6 values are off by a mean 32%, 49% and 31%, or with signs −27%, −49% and −2.7% (mark 20%). That misses.", "1/ε between undoped oxides or their axes, in r²SCAN+rVV10, PBEsol and the LDA: 20 changes are off by 23%, 24% and 26% of their mean size (mark 50%); the sign is right in 20, 20 and 20 of 20 (mark 80%). That passes. Scored again afterwards, with each polar cell's own permittivity: 20 changes are off by 24%, 26% and 26% of their mean size; the sign is right in 20, 19 and 20 of 20.", "1/ε with doping or alloying, in rutile, perovskites and MgO, where Al in rutile has only a sign, in r²SCAN+rVV10, PBEsol and the LDA: 7 changes are off by 132%, 122% and 136% of their mean size (mark 50%); the sign is right in 8, 5 and 7 of 10 (mark 80%). That misses. Scored again afterwards, with each polar cell's own permittivity: 7 changes are off by 62%, 72% and 63% of their mean size; the sign is right in 8, 6 and 7 of 10.", "SrTiO₃'s permittivity between ±1 MV/cm at room temperature, from a fit that is probably extrapolated, and which of two directions in rutile a field lowers more, in r²SCAN+rVV10, PBEsol and the LDA: 1 value is off by 39%, 54% and 17%, or with signs 39%, 54% and 17% (mark 30%); the sign is right in 1, 1 and 1 of 1 (mark 100%). That misses.", "Undoped oxides' soft modes at room temperature, in r²SCAN+rVV10, PBEsol and the LDA: 11 values are off by a mean 17%, 27% and 15%, or with signs −14%, −27% and −9% (mark 15%). That misses.", "Undoped oxides' lattice constants at room temperature, in r²SCAN+rVV10, PBEsol and the LDA: 12 values are off by a mean 0.2%, 0.3% and 1.2%, or with signs −0.2%, −0.3% and −1.2% (mark 0.5%). That passes.", "Undoped oxides' optical permittivity, which for the first method is PBEsol's on its structure, in r²SCAN+rVV10, PBEsol and the LDA: 7 values are off by a mean 15%, 16% and 15%, or with signs 15%, 16% and 15% (mark 10%). That misses.", "Undoped oxides' gaps, mostly optical ones, in HSE06, the dielectric-dependent hybrid, r²SCAN+rVV10, PBEsol and the LDA: 18 values are off by a mean 8%, 6%, 29%, 42% and 40%, or with signs −2.6%, 3.0%, −29%, −42% and −40% (mark 10%); 11 changes are off by 38%, 20%, 38%, 48% and 43% of their mean size (mark 50%); the sign is right in 10, 11, 10, 9 and 10 of 11 (mark 80%). That passes.", "Undoped rutile TiO₂ is much too soft here. Its permittivity in r²SCAN+rVV10 is about 270 along a and 440 along c, against a measured 90 and 167 at room temperature, and 115 and 251 at 4 K (Samara and Peercy). So it probably turns polar too readily with strain or dopants. In PBEsol even the stress-free crystal distorts, by its vibration at (½, ½, ¼), which the real one doesn't.", "A ferroelectric cell's permittivity is that of one frozen domain. So a dopant or strain that makes it more polar can lower it here, and yet raise it at room temperature, by bringing the Curie point nearer. No such permittivity has a check against measurements.", "A finer k-mesh moved a soft mode's force constant by up to 0.1 eV/Å² in rutile, anatase and SrTiO₃, which is about 3% of a permittivity of 100, and 30% of one of 1,000. Equivalent axes can differ by as much. Four cases were repeated whole on finer meshes, which moved their gaps by under 1%.", "In the first 63 repeats in Quantum ESPRESSO, with other potentials, PBEsol's 1/ε differed by a median 3%. Soft crystals differed more: KTaO₃'s permittivity was about 330 here and 2,500 there, and BaO's 109 and 75.", "A doped cell is one arrangement, and not an average over them. So the arrangement, and the cell's shape, can decide the sign of a change, and of a trend with the share.", "The learned potential slightly favours polar forms. Of the first 135 cells that were searched again from another seed, two ended lower, by 1 and 4 meV per formula unit. "], "doubts": ["Some of these results are doubtful; see the notes after them."], "static_permittivity_along_a_b_c": {"r²SCAN+rVV10": [93.5, 94.2, 42.4], "PBEsol": [87.2, 97.9, 44.2], "LDA": [63.4, 70.0, 42.4]}, "mean_static_permittivity": {"r²SCAN+rVV10": 76.7, "PBEsol": 76.4, "LDA": 58.6}, "principal_static_permittivities": {"r²SCAN+rVV10": [18.8, 42.4, 169], "PBEsol": [19.0, 44.2, 166], "LDA": [19.7, 42.4, 114]}, "optical_permittivity_along_a_b_c": {"PBEsol on the r²SCAN+rVV10 structure": [6.01, 6.01, 6.75], "PBEsol": [5.91, 5.96, 6.73], "LDA": [6.1, 6.14, 6.88]}, "along b (the most polarisable axis in PBEsol)": {"static_permittivity's_numerical_range": {"r²SCAN+rVV10": [79.9, "no upper bound"], "PBEsol": [88.1, 115], "LDA": [65.6, 75.7]}, "permittivity_between_fields_of_±1_MV_per_cm": {"r²SCAN+rVV10": 80.5, "PBEsol": 98.3, "LDA": 66.5}, "polarisation_gained_in_each_field_uC_per_cm2": {"r²SCAN+rVV10": [7.12, 6.96], "PBEsol": [8.22, 9.01], "LDA": [5.82, 5.78]}, "energy_stored_in_each_field_J_per_cm3": {"r²SCAN+rVV10": [3.31, 3.17], "PBEsol": [3.68, 3.59], "LDA": [2.81, 2.84]}}, "soft_mode_along_a_b_c_per_cm": {"r²SCAN+rVV10": [18, 18, 154], "PBEsol": [58, 58, 152], "LDA": [67, 67, 154]}, "its_share_of_the_ions'_permittivity": {"r²SCAN+rVV10": [0.11, 0.11, 0.13], "PBEsol": [0.51, 0.56, 0.13], "LDA": [0.35, 0.42, 0.16]}, "the_cell's_lowest_and_highest_optical_vibration_per_cm": {"PBEsol": [31, 805]}, "gap_eV": {"r²SCAN+rVV10": 2.58, "PBEsol": 2.24, "LDA": 2.14, "HSE06": 3.76, "dielectric-dependent hybrid": 3.66}, "dielectric-dependent_hybrid's_share_of_exact_exchange": 0.16, "space_group": {"r²SCAN+rVV10": "Cm, with a polar distortion", "PBEsol": "Cm, with a polar distortion", "LDA": "Cm, with a polar distortion"}, "a_b_c_A": {"r²SCAN+rVV10": [4.791, 4.791, 3.045], "PBEsol": [4.81, 4.805, 3.028], "LDA": [4.738, 4.734, 3.014]}, "angles_deg": {"r²SCAN+rVV10": [90.0, 90.0, 84.4], "PBEsol": [90.0, 90.0, 84.1], "LDA": [90.0, 90.0, 84.9]}, "volume_per_formula_unit_A3": {"r²SCAN+rVV10": 34.79, "PBEsol": 34.8, "LDA": 33.67}, "mean_polar_shift_of_Ti_along_a_b_c_A": {"r²SCAN+rVV10": [-0.093, -0.093, 0.0], "PBEsol": [-0.094, -0.097, 0.0], "LDA": [-0.091, -0.086, 0.0]}, "polarisation_of_the_ions'_shifts_by_formal_charges_uC_per_cm2": {"r²SCAN+rVV10": 18.4, "PBEsol": 18.8, "LDA": 18.2}, "saddles_that_it_left": {"PBEsol": ["Imm2, with a vibration of 21i per cm, for a gain of 0.07 meV per formula unit"]}, "what_explains_them_in_r²SCAN+rVV10": {"by_element": {"Ti": {"mean_bond_A": 1.922, "shortest_bond_A": 1.76, "coordination": 5.1, "largest_shift_A": 0.44, "mean_PBEsol_born_charge_along_a_b_c_e": [5.44, 5.45, 6.28]}, "Y": {"mean_bond_A": 2.249, "shortest_bond_A": 2.228, "coordination": 5.9, "largest_shift_A": 0.14, "mean_PBEsol_born_charge_along_a_b_c_e": [4.26, 4.26, 5.54]}, "O": {"largest_shift_A": 0.33, "mean_PBEsol_born_charge_along_a_b_c_e": [-2.73, -2.74, -3.2]}, "Cl": {"largest_shift_A": 0.05, "mean_PBEsol_born_charge_along_a_b_c_e": [-1.34, -1.34, -1.59]}}, "framework's_bonds": {"ideal": 48, "lost": 5, "new": 0}, "valence_edge": {"over_the_mean_potential_at_the_oxygen_cores_eV": 122.56, "elements'_shares": {"O": 0.95}}, "conduction_edge": {"over_the_mean_potential_at_the_oxygen_cores_eV": 125.13, "elements'_shares": {"Ti": 0.94, "O": 0.06}}}, "changes": {"from": "rutile TiO₂, stress-free", "1000 over the mean static permittivity": {"r²SCAN+rVV10": 9.9, "PBEsol": 11.0, "LDA": 13.0, "methods_agree_on_the_sign": "yes"}, "the permittivity between fields of ±1 MV/cm along the most polarisable axis": {"r²SCAN+rVV10": -223.5, "PBEsol": -316.7, "LDA": -205.5, "methods_agree_on_the_sign": "yes"}, "the gap, in eV": {"r²SCAN+rVV10": 0.37, "PBEsol": 0.37, "LDA": 0.3, "HSE06": 0.36, "dielectric-dependent hybrid": 0.66, "methods_agree_on_the_sign": "yes"}}, "r²SCAN+rVV10_structure": {"cell_A": [[5.021, 5.021, 0.0], [4.55, -4.55, 0.0], [-4.786, -0.235, -6.09]], "fractional_positions": {"Ti": "0.3594 0.8999 0.8001; 0.0593 0.5997 0.1999; 0.8818 0.3663 0.7323; 0.6496 0.1340 0.2677; 0.9369 0.9928 0.9856; 0.8138 0.7502 0.5000; 0.4513 0.5073 0.0144", "Y": "0.2749 0.2494 0.5000", "O": "0.3785 0.1968 0.7954; 0.3787 0.5982 0.7950; 0.0729 0.7499 0.5000; 0.0837 0.3032 0.2050; 0.0831 0.9014 0.2046; 0.1859 0.5027 0.0051; 0.8924 0.0635 0.7428; 0.8921 0.6794 0.7428; 0.5887 0.2501 0.5000; 0.9434 0.2501 0.5000; 0.6493 0.4366 0.2572; 0.3376 0.0187 0.0380; 0.6808 0.9976 0.9949; 0.6496 0.8206 0.2572; 0.7995 0.4807 0.9620", "Cl": "0.4566 0.7509 0.5000"}}, "notes_on_the_results": {"doubts": ["In r²SCAN+rVV10 a vibration that carries a dipole is so soft that the static permittivity along b (the most polarisable axis in PBEsol) is uncertain by more than 20%.", "In r²SCAN+rVV10, PBEsol and the LDA the cell is polar, so its permittivity may be a frozen ferroelectric's, and far from that at room temperature.", "In r²SCAN+rVV10 a vibration is so flat that the space group, and the directions of any tilts or polarisation, aren't settled."]}, "run_times": ["a search with the learned potential PET-MAD, 3 runs (24 atoms): 107 to 130 s each on 16 vCPUs (AMD EPYC, Intel Xeon).", "a search with the learned potential PET-MAD, 3 runs (24 atoms): 132 to 179 s each on 32 vCPUs (AMD EPYC, Intel Xeon).", "PBEsol relaxation in VASP, 15 runs (24 atoms): 91 to 739 s each on 16 vCPUs (AMD EPYC, Intel Xeon).", "PBEsol forces on displaced atoms in VASP, 21 runs (24 atoms): 776 to 1,585 s each on 16 vCPUs (AMD EPYC, Intel Xeon).", "r²SCAN+rVV10 relaxation in VASP, 5 runs (24 atoms): 223 to 1,517 s each on 16 vCPUs (AMD EPYC, Intel Xeon).", "PBEsol permittivity and Born charges by perturbation theory in VASP, 3 runs (24 atoms): 580 to 1,705 s each on 16 vCPUs (AMD EPYC).", "r²SCAN+rVV10 forces on displaced atoms in VASP, 6 runs (24 atoms): 832 to 1,414 s each on 16 vCPUs (AMD EPYC, Intel Xeon).", "r²SCAN+rVV10 relaxation under constant forces in VASP, 4 runs (24 atoms): 1,208 to 1,694 s each on 16 vCPUs (AMD EPYC).", "r²SCAN+rVV10 levels on a fine mesh in VASP (24 atoms): 555 s on 16 vCPUs (AMD EPYC).", "PBEsol relaxation under constant forces in VASP, 3 runs (24 atoms): 150 to 1,234 s each on 16 vCPUs (AMD EPYC, Intel Xeon).", "PBEsol levels on a fine mesh in VASP, 4 runs (24 atoms): 198 to 350 s each on 16 vCPUs (AMD EPYC, Intel Xeon).", "LDA relaxation in VASP, 3 runs (24 atoms): 185 to 646 s each on 16 vCPUs (AMD EPYC, Intel Xeon).", "LDA forces on displaced atoms in VASP, 11 runs (24 atoms): 97 to 1,175 s each on 16 vCPUs (AMD EPYC, Intel Xeon).", "LDA permittivity and Born charges by perturbation theory in VASP (24 atoms): 1,558 s on 16 vCPUs (AMD EPYC).", "LDA relaxation under constant forces in VASP, 2 runs (24 atoms): 353 to 391 s each on 16 vCPUs (AMD EPYC).", "LDA levels on a fine mesh in VASP (24 atoms): 396 s on 16 vCPUs (AMD EPYC).", "HSE06 single point in VASP, 3 runs (24 atoms): 565 to 701 s each on 32 vCPUs (AMD EPYC, Intel Xeon).", "dielectric-dependent hybrid single point in VASP (24 atoms): 594 s on 32 vCPUs (Intel Xeon)."]}